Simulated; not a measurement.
{"property": "binding energies and charge levels of a defect pair", "host": "α-Al₂O₃", "formula": "Al2O3", "space_group": "R-3c", "defect": "C on a site of Al next to Cl on a site of O", "symbol": "C_Al–Cl_O", "method": "The defects' values and the gaps are calculated by DFT, and not measured. The main ones are the hybrid HSE06's, with PBE0's and r²SCAN's beside them where those were obtained. The program is the DFT code, a plane-wave PAW code, at 420 eV, with one mean-value k-point in each supercell. In every functional the cell is held at r²SCAN's lattice, and the host's sites and the distances between them are r²SCAN's. At each charge r²SCAN relaxed many starts in the small cell (sites, bonds made or broken, spins and random moves), and the best of those in the main cell. HSE06 then relaxed the best few at the charges that might be stable, with further starts where a carrier might settle on one atom. PBE0, whose gap is wider, relaxed HSE06's lowest states again. Charged cells have Kumagai and Oba's correction (Phys. Rev. B 89, 195205), by our own code, with the static permittivity. Band edges are the perfect crystal's in the same functional, a hybrid's from a coarse mesh plus r²SCAN's change to a fine one, and they aren't shifted to the measured gap. As a check of the size, r²SCAN's lowest structures were relaxed again in the large cell. There is no spin–orbit coupling, dispersion term or vibrational energy. Each run's spin is collinear and fixed. Open shells with no net spin were tried only on dangling bonds in a covalent crystal, or where some moments had turned over by themselves. Holes on separate anions were mostly tried only with parallel spins, so their net spin is undecided.", "known_error": "Against 60 measured levels of pairs, most of them in Si and none a deep one in an oxide, this method's HSE06 missed by 0.09 eV on average and by at most 0.42, so close levels or spins may be in the wrong order, and 14 of the 60 came out metastable or at or beyond a band's edge. Against 18 measured binding energies HSE06 missed by 0.21 eV on average and by at most 0.74, nearly always binding too strongly. Other functionals' values weren't checked against measurements. Levels in wide-gap oxides and nitrides are probably less sure, since they move with the share of exact exchange. The large cell moved about 95% of r²SCAN's levels and bindings by 0.09 eV or less, though it tends to move a layered host's further. Searching 61 defects again, with three times the random moves, found a lower state in HSE06 for 5 of them, by 0.2 to 0.5 eV, and at 7 of 183 stable charges.", "definitions": "The two parts are nearest neighbours of their kinds of site, except where an atom has left its site and joins them, and an interstitial lies beside its partner or on an atom beside it. A binding energy is the separate parts' energy less the pair's, so it's positive where they attract. At a fixed charge the parts share it in the cheapest way that their counted states allow, which may leave a hole (h⁺) or an electron (e⁻) to the crystal. At a given Fermi level each has its own stable charge, and electrons come and go at that level. A neutral defect is the lowest of its neutral state and its charged ones with their carriers given to the crystal, at the band's edge or self-trapped. Each charge has the lowest sites, shape and spin that were found for it, so a level may join states on unlike sites. Levels are thermodynamic. Stable charges, structures and unlabelled values are HSE06's. A level at or just beyond an edge is of a localised state, and may lie inside the real gap, above all where HSE06's is too narrow. Another functional's values are for the same charges, from its own valence band, and may lie outside its own gap. They're left out where no such state was obtained in it, or its lowest isn't counted. A state isn't counted if a carrier has over 30% of its weight spread on the far half of the atoms, so shallow, hydrogen-like levels are missing, and such a donor or acceptor shows as charged across the gap. Nor is one in which the host breaks down at an extreme charge, by joining its anions with more holes than the parts bring or by further atoms leaving their sites, though most that have a milder charge's shape do count, as do most pairs with v_O at +2. Such states weren't searched in full. A state's energy is its cell's less the perfect cell's, with its electrons exchanged at the valence band's top and no reservoir for its atoms. Its nearest atoms are in Å from its middle. An atom's moment is the spin in its share of the cell, which can be a neighbour's dangling bond's. A small v is a vacancy.", "notes_with_values_in_HSE06_unless_they_name_another_method": ["Some of these results are doubtful; see the notes after them."], "band_gap_eV": {"HSE06": 8.11, "PBE0": 8.86, "r2SCAN": 7.14}, "binding_energies": {"at_fixed_charge": [{"reaction": "C_Al(+2) + Cl_O(+1) → C_Al–Cl_O(+3)", "binding_eV": {"HSE06": 0.87, "r2SCAN": 0.75}}, {"reaction": "C_Al(+1) + Cl_O(+1) → C_Al–Cl_O(+2)", "binding_eV": {"HSE06": 0.83, "PBE0": 0.81, "r2SCAN": 0.76, "r2SCAN_in_the_large_cell": 0.76}}, {"reaction": "C_Al(0) + Cl_O(+1) → C_Al–Cl_O(+1)", "binding_eV": {"HSE06": 1.49, "PBE0": 1.48, "r2SCAN": 1.46, "r2SCAN_in_the_large_cell": 1.46}}, {"reaction": "C_Al(-1) + Cl_O(+1) → C_Al–Cl_O(0)", "binding_eV": {"HSE06": 1.81, "PBE0": 1.81, "r2SCAN": 1.91, "r2SCAN_in_the_large_cell": 1.9}}, {"reaction": "C_Al(-3) + Cl_O(+1) → C_Al–Cl_O(-2)", "binding_eV": {"HSE06": 3.3, "PBE0": 3.3, "r2SCAN": 3.23, "r2SCAN_in_the_large_cell": 3.26}}, {"reaction": "C_Al(-3) + Cl_O(+1) + e⁻ → C_Al–Cl_O(-3)", "binding_eV": {"HSE06": 5.02}}, {"reaction": "C_Al(-3) + Cl_O(-1) → C_Al–Cl_O(-4)", "binding_eV": {"HSE06": 5.77, "PBE0": 5.78, "r2SCAN": 5.84}}], "by_fermi_level_in_HSE06": [{"fermi_level": "the valence band's top", "reaction": "C_Al(+3) + Cl_O(+1) + e⁻ → C_Al–Cl_O(+3)", "doubt": "Undecided, since in HSE06 it would move by +0.6 eV with the rearranged states that aren't counted.", "binding_eV": {"HSE06": 0.61}}, {"fermi_level": "mid-gap", "reaction": "C_Al(+1) + Cl_O(+1) → C_Al–Cl_O(+2)", "binding_eV": {"HSE06": 0.83}}, {"fermi_level": "the conduction band's bottom", "reaction": "C_Al(-3) + Cl_O(-1) → C_Al–Cl_O(-4)", "binding_eV": {"HSE06": 5.77}}], "between_neutral_defects_in_HSE06": {"binding_eV": {"HSE06": 4.89}, "with_their_carriers_in_the_crystal": ["Cl_O(+1)"]}}, "stable_charges_in_HSE06": [3, 2, 1, 0, -2, -3, -4], "charge_transition_levels": [{"transition": "(+3/+2)", "above_valence_band_eV": {"HSE06": 0.64, "r2SCAN": -0.01}, "below_conduction_band_in_HSE06_eV": 7.47}, {"transition": "(+2/+1)", "above_valence_band_eV": {"HSE06": 4.09, "PBE0": 4.47, "r2SCAN": 3.09, "r2SCAN_in_the_large_cell": 3.06}, "below_conduction_band_in_HSE06_eV": 4.01}, {"transition": "(+1/0)", "above_valence_band_eV": {"HSE06": 4.7, "PBE0": 5.1, "r2SCAN": 3.85, "r2SCAN_in_the_large_cell": 3.85}, "below_conduction_band_in_HSE06_eV": 3.4}, {"transition": "(0/-2)", "above_valence_band_eV": {"HSE06": 5.34, "PBE0": 5.73, "r2SCAN": 4.55, "r2SCAN_in_the_large_cell": 4.53}, "below_conduction_band_in_HSE06_eV": 2.76}, {"transition": "(-2/-3)", "above_valence_band_eV": {"HSE06": 6.38, "PBE0": 6.76, "r2SCAN": 5.52, "r2SCAN_in_the_large_cell": 5.5}, "below_conduction_band_in_HSE06_eV": 1.72}, {"transition": "(-3/-4)", "above_valence_band_eV": {"HSE06": 6.72, "PBE0": 7.1, "r2SCAN": 6.04}, "below_conduction_band_in_HSE06_eV": 1.39}], "levels_of_metastable_charges_between": [{"transition": "(0/-1)", "above_valence_band_eV": {"HSE06": 5.5, "r2SCAN": 4.57}, "below_conduction_band_in_HSE06_eV": 2.61}, {"transition": "(-1/-2)", "above_valence_band_eV": {"HSE06": 5.19, "r2SCAN": 4.52}, "below_conduction_band_in_HSE06_eV": 2.91}], "parts_alone": {"C_Al": {"stable_charges_in_HSE06": [3, 2, 1, 0, -1, -3], "charge_transition_levels": [{"transition": "(+3/+2)", "above_valence_band_eV": {"HSE06": 0.26, "PBE0": 0.63, "r2SCAN": -0.33, "r2SCAN_in_the_large_cell": -0.34}, "below_conduction_band_in_HSE06_eV": 7.85}, {"transition": "(+2/+1)", "above_valence_band_eV": {"HSE06": 0.6, "PBE0": 0.98, "r2SCAN": 0.0, "r2SCAN_in_the_large_cell": 0.03}, "below_conduction_band_in_HSE06_eV": 7.51}, {"transition": "(+1/0)", "above_valence_band_eV": {"HSE06": 4.75, "PBE0": 5.13, "r2SCAN": 3.79, "r2SCAN_in_the_large_cell": 3.77}, "below_conduction_band_in_HSE06_eV": 3.36}, {"transition": "(0/-1)", "above_valence_band_eV": {"HSE06": 5.03, "PBE0": 5.42, "r2SCAN": 4.3, "r2SCAN_in_the_large_cell": 4.29}, "below_conduction_band_in_HSE06_eV": 3.08}, {"transition": "(-1/-3)", "above_valence_band_eV": {"HSE06": 6.09, "PBE0": 6.47, "r2SCAN": 5.21, "r2SCAN_in_the_large_cell": 5.21}, "below_conduction_band_in_HSE06_eV": 2.02}], "levels_of_metastable_charges_between": [{"transition": "(-1/-2)", "above_valence_band_eV": {"HSE06": 6.22, "PBE0": 6.6, "r2SCAN": 5.25, "r2SCAN_in_the_large_cell": 5.25}, "below_conduction_band_in_HSE06_eV": 1.89}, {"transition": "(-2/-3)", "above_valence_band_eV": {"HSE06": 5.96, "PBE0": 6.34, "r2SCAN": 5.16, "r2SCAN_in_the_large_cell": 5.16}, "below_conduction_band_in_HSE06_eV": 2.15}]}, "Cl_O": {"stable_charges_in_HSE06": [1, -1], "charge_transition_levels": [{"transition": "(+1/-1)", "above_valence_band_eV": {"HSE06": 7.79, "PBE0": 8.17, "r2SCAN": 7.09, "r2SCAN_in_the_large_cell": 7.08}, "below_conduction_band_in_HSE06_eV": 0.32}], "levels_of_metastable_charges_between": [{"transition": "(0/-1)", "above_valence_band_eV": {"HSE06": 7.27, "PBE0": 7.66, "r2SCAN": 6.64, "r2SCAN_in_the_large_cell": 6.63}, "below_conduction_band_in_HSE06_eV": 0.84}]}}, "states": [{"method": "HSE06", "charge": 5, "stable_for_fermi_levels_eV": null, "net_spin_μB": 1, "structure": "One C lies between the sites, with 3 O at 1.27 to 1.31 Å. One Cl lies 0.86 Å from a 4-fold site of O, with 1 O at 1.65 Å and 2 Al at 2.32 to 2.39 Å. A 6-fold site of Al is empty, 1.15 Å from the C and 1.36 Å from the Cl. Those two atoms are 2.46 Å apart. Its largest moments, in μB, are 0.52 on O and 0.43 on O.", "energy_eV": {"HSE06": -221.868}, "of_which_Kumagai_Oba_correction_eV": 4.201}, {"method": "HSE06", "charge": 4, "stable_for_fermi_levels_eV": null, "net_spin_μB": 2, "structure": "One C lies 0.93 Å from a 6-fold site of Al, with 3 O at 1.28 to 1.29 Å. One Cl lies on a 4-fold site of O, with 3 Al at 2.17 to 2.24 Å, 1 C at 2.62 Å and 7 O at 2.62 to 2.79 Å. Those two atoms are 2.62 Å apart. Its largest moments, in μB, are 0.70 on O, 0.66 on O, 0.30 on O and 0.24 on O.", "energy_eV": {"HSE06": -222.404}, "of_which_Kumagai_Oba_correction_eV": 2.704}, {"method": "HSE06", "charge": 3, "stable_for_fermi_levels_eV": [0.0, 0.64], "net_spin_μB": 1, "structure": "One C lies between the sites, with 3 O at 1.28 to 1.29 Å. One Cl lies 0.38 Å from a 4-fold site of O, with 3 Al at 2.16 to 2.32 Å, 1 C at 2.58 Å and 8 O at 2.60 to 2.78 Å. One Al lies between the sites, with 6 O at 1.81 to 2.02 Å. A 6-fold site of Al is empty, 1.36 Å from the C, 1.55 Å from the Cl and 4.25 Å from the Al. A 6-fold site of Al is empty, 1.29 Å from the C, 3.74 Å from the Cl and 1.60 Å from the Al. The two empty sites are 2.65 Å apart. Its largest moments, in μB, are 0.77 on O.", "energy_eV": {"HSE06": -222.831}, "of_which_Kumagai_Oba_correction_eV": 1.474, "nearest_atoms": ["C 0.14 0.24 -0.12", "Cl -0.53 -0.89 -2.34", "Al 0.13 0.22 2.77", "O 0.77 1.35 -0.16", "O 0.78 -0.87 -0.07", "O -1.15 0.25 -0.09", "O 1.81 0.13 2.09", "O -0.63 1.71 2.08", "O -0.78 -1.19 2.09", "O -1.38 0.28 4.09", "O 0.95 1.50 4.09", "O 0.83 -1.13 4.10", "O 1.95 0.35 -2.37", "O -0.93 1.77 -2.37", "Al -2.47 -1.13 -3.27", "Al 0.14 -2.64 -1.00", "Al 0.15 -2.60 -3.76", "Al 0.14 0.22 5.25"], "next_state_found": {"method": "HSE06", "higher_by_eV": {"HSE06": 0.38}, "net_spin_μB": 1, "structure": "One C lies 0.95 Å from a 6-fold site of Al, with 3 O at 1.28 to 1.29 Å. One Cl lies on a 4-fold site of O, with 3 Al at 2.13 to 2.23 Å, 6 O at 2.63 to 2.76 Å and 1 C at 2.66 Å. Those two atoms are 2.66 Å apart. Its largest moments, in μB, are 0.70 on O and 0.24 on O."}}, {"method": "HSE06", "charge": 2, "stable_for_fermi_levels_eV": [0.64, 4.09], "net_spin_μB": 0, "structure": "One C lies between the sites, with 3 O at 1.28 to 1.29 Å. One Cl lies 0.32 Å from a 4-fold site of O, with 3 Al at 2.15 to 2.28 Å, 1 C at 2.60 Å and 6 O at 2.62 to 2.72 Å. One Al lies between the sites, with 6 O at 1.81 to 2.02 Å. A 6-fold site of Al is empty, 1.36 Å from the C, 1.59 Å from the Cl and 4.25 Å from the Al. A 6-fold site of Al is empty, 1.29 Å from the C, 3.75 Å from the Cl and 1.60 Å from the Al. The two empty sites are 2.65 Å apart.", "energy_eV": {"HSE06": -222.19}, "of_which_Kumagai_Oba_correction_eV": 0.673, "nearest_atoms": ["C 0.15 0.25 -0.13", "Cl -0.54 -0.94 -2.33", "Al 0.13 0.23 2.77", "O 0.78 1.36 -0.15", "O -1.14 0.25 -0.08", "O 0.80 -0.87 -0.08", "O 1.81 0.15 2.10", "O -0.63 1.73 2.08", "O -0.78 -1.18 2.09", "O -1.38 0.30 4.09", "O 0.95 1.51 4.09", "O 0.83 -1.12 4.09", "O 1.96 0.36 -2.37", "O -0.93 1.75 -2.38", "Al -2.47 -1.10 -3.27", "Al 0.14 -2.63 -1.01", "Al 0.14 -2.59 -3.76", "Al 0.14 0.24 5.25"], "next_state_found": {"method": "HSE06", "higher_by_eV": {"HSE06": 0.08}, "net_spin_μB": 0, "structure": "One C lies 0.97 Å from a 6-fold site of Al, with 3 O at 1.28 to 1.29 Å. One Cl lies on a 4-fold site of O, with 3 Al at 2.12 to 2.23 Å, 6 O at 2.63 to 2.74 Å and 1 C at 2.67 Å. Those two atoms are 2.67 Å apart. Of the host's other atoms, these have drawn apart: Al–O from 1.97 to 2.57 Å."}}, {"method": "HSE06", "charge": 1, "stable_for_fermi_levels_eV": [4.09, 4.7], "net_spin_μB": 1, "structure": "One Cl lies on a 4-fold site of O, with 3 Al at 2.13 to 2.27 Å, 1 C at 2.39 Å and 8 O at 2.67 to 2.76 Å. One C lies 0.84 Å from a 6-fold site of Al, with 3 O at 1.35 to 1.40 Å. Those two atoms are 2.39 Å apart. Its largest moments, in μB, are 0.68 on C.", "energy_eV": {"HSE06": -218.099}, "of_which_Kumagai_Oba_correction_eV": 0.183, "nearest_atoms": ["Cl 0.56 -1.00 -0.35", "C -0.56 1.00 0.35", "O 0.41 1.71 -0.28", "O -1.70 0.59 -0.33", "O -0.96 1.56 1.57", "Al 2.41 -1.12 -1.40", "Al -0.27 -2.53 1.06", "Al -0.18 -2.58 -1.81", "Al -2.74 1.70 0.89", "O -1.91 2.98 -0.48", "O 1.37 0.28 1.89"], "next_state_found": {"method": "HSE06", "higher_by_eV": {"HSE06": 0.37}, "net_spin_μB": 1, "structure": "One C lies between the sites, with 3 O at 1.38 to 1.39 Å. One Cl lies on a 4-fold site of O, with 3 Al at 2.11 to 2.22 Å and 5 O at 2.61 to 2.68 Å. A 6-fold site of Al is empty, 1.21 Å from the C and 1.89 Å from the Cl. Those two atoms are 2.82 Å apart. Its largest moments, in μB, are 0.64 on C."}}, {"method": "HSE06", "charge": 0, "stable_for_fermi_levels_eV": [4.7, 5.34], "net_spin_μB": 0, "structure": "One C lies between the sites, with 2 O at 1.37 to 1.39 Å, 1 Cl at 2.01 Å and 1 Al at 2.15 Å. One Cl lies on a 4-fold site of O, with 1 C at 2.01 Å, 3 Al at 2.18 to 2.36 Å and 8 O at 2.61 to 2.74 Å. A 6-fold site of Al is empty, 1.55 Å from the C and 1.63 Å from the Cl. Those two atoms are 2.01 Å apart.", "energy_eV": {"HSE06": -213.397}, "of_which_Kumagai_Oba_correction_eV": 0, "nearest_atoms": ["C -0.36 -0.64 0.78", "Cl 0.57 0.95 -0.04", "O 0.43 -1.64 0.27", "O -1.64 -0.52 0.25", "O -0.98 -1.64 -2.18", "O 1.36 -0.34 -2.20", "Al -0.21 -0.32 2.90", "O -0.98 1.07 -2.21", "Al 2.42 1.05 1.10", "O -1.07 -1.96 2.39", "Al -0.32 2.49 -1.41", "Al -0.21 2.56 1.49", "Al -0.21 -0.31 -3.21", "O -1.16 1.20 2.31", "O 1.60 -0.20 2.34", "Al -0.30 -3.20 1.04"], "next_state_found": {"method": "HSE06", "higher_by_eV": {"HSE06": 0.22}, "net_spin_μB": 0, "structure": "One C lies between the sites, with 2 O at 1.24 to 1.37 Å and 1 Al at 1.95 Å. One Cl lies on a 4-fold site of O, with 3 Al at 2.16 to 2.33 Å, 1 C at 2.35 Å and 5 O at 2.53 to 2.77 Å. A 6-fold site of Al is empty, 1.73 Å from the C and 1.63 Å from the Cl. Those two atoms are 2.35 Å apart. Of the host's other atoms, these have drawn apart: Al–O from 1.86 to 2.59 Å."}}, {"method": "HSE06", "charge": -1, "stable_for_fermi_levels_eV": null, "net_spin_μB": 1, "structure": "One C lies 0.75 Å from a 4-fold site of O, with 1 O at 1.21 Å and 1 Al at 1.89 Å. One Cl lies 0.33 Å from a 4-fold site of O, with 3 Al at 2.20 to 2.32 Å, 1 C at 2.33 Å and 8 O at 2.70 to 2.83 Å. A 6-fold site of Al is empty, 1.78 Å from the C and 1.54 Å from the Cl. Those two atoms are 2.33 Å apart. Of the host's other atoms, these have drawn apart: Al–O from 1.86 to 2.69 Å. Its largest moments, in μB, are 0.65 on C and 0.13 on O.", "energy_eV": {"HSE06": -207.9}, "of_which_Kumagai_Oba_correction_eV": 0.135}, {"method": "HSE06", "charge": -2, "stable_for_fermi_levels_eV": [5.34, 6.38], "net_spin_μB": 0, "structure": "One Cl lies 0.34 Å from a 4-fold site of O, with 3 Al at 2.16 to 2.35 Å, 1 C at 2.49 Å and 6 O at 2.70 to 2.78 Å. One C lies 0.33 Å from a 4-fold site of O, with 1 O at 1.27 Å and 2 Al at 1.91 to 1.96 Å. A 6-fold site of Al is empty, 1.54 Å from the Cl and 2.08 Å from the C. Those two atoms are 2.49 Å apart. Of the host's other atoms, these have drawn apart: Al–O from 1.97 to 2.64 Å and Al–O from 1.86 to 2.55 Å.", "energy_eV": {"HSE06": -202.709}, "of_which_Kumagai_Oba_correction_eV": 0.629, "nearest_atoms": ["Cl -0.60 0.29 0.99", "C 0.53 0.57 -1.21", "O 1.64 0.26 -0.66", "Al -0.02 2.16 -0.31", "Al -0.01 -0.93 -2.34", "O -0.99 -2.38 1.11", "O 1.90 -1.06 1.18", "O 0.82 -2.20 -1.26", "Al -2.50 0.47 2.00", "O -1.57 -0.91 -1.30", "Al 0.10 1.94 2.46", "Al 2.70 0.45 -2.04", "Al 2.28 -2.11 -0.27", "O -0.93 0.52 -3.35"], "next_state_found": {"method": "HSE06", "higher_by_eV": {"HSE06": 0.47}, "net_spin_μB": 0, "structure": "One C lies 0.96 Å from a 4-fold site of O, with 1 O at 1.28 Å and 2 Al at 1.86 to 2.07 Å. One Cl lies 0.34 Å from a 4-fold site of O, with 3 Al at 2.19 to 2.31 Å, 1 C at 2.57 Å and 7 O at 2.71 to 2.84 Å. A 6-fold site of Al is empty, 2.02 Å from the C and 1.53 Å from the Cl. Those two atoms are 2.57 Å apart. Of the host's other atoms, these have drawn apart: Al–O from 1.97 to 2.61 Å and Al–O from 1.86 to 2.59 Å."}}, {"method": "HSE06", "charge": -3, "stable_for_fermi_levels_eV": [6.38, 6.72], "net_spin_μB": 1, "structure": "One O lies between the sites, with 1 C at 1.39 Å, 2 Al at 1.80 to 1.84 Å and 2 O at 2.20 to 2.30 Å. One Cl lies 0.31 Å from a 4-fold site of O, with 3 Al at 2.14 to 2.35 Å, 1 C at 2.59 Å and 6 O at 2.73 to 2.76 Å. One C lies 0.30 Å from a 4-fold site of O, with 1 O at 1.39 Å and 3 Al at 1.88 to 2.02 Å. A 6-fold site of Al is empty, 2.07 Å from the O, 1.57 Å from the Cl and 2.18 Å from the C. Of the host's other atoms, these have drawn apart: Al–O from 1.97 to 2.59 Å. Its largest moments, in μB, are 0.62 on C and 0.15 on O.", "energy_eV": {"HSE06": -196.327}, "of_which_Kumagai_Oba_correction_eV": 1.421, "nearest_atoms": ["O 1.26 0.13 -0.31", "Cl -1.08 0.24 1.10", "C 0.22 0.56 -1.12", "Al 2.09 0.37 -1.88", "Al 1.78 0.39 1.45", "Al -0.46 2.07 -0.25", "Al -0.42 -0.96 -2.18", "O -1.45 -2.45 1.23", "O 1.39 -1.29 1.37", "O 0.37 -2.28 -1.13", "Al -2.96 0.40 2.12", "O -2.01 -0.99 -1.18", "O 3.06 -1.07 -1.06", "Al -0.36 1.86 2.58", "O 1.03 2.01 1.24", "Al 1.82 -2.24 -0.11", "O 2.76 1.99 -1.05"], "next_state_found": {"method": "HSE06", "higher_by_eV": {"HSE06": 0.08}, "net_spin_μB": 1, "structure": "One O lies between the sites, with 1 C at 1.39 Å, 2 Al at 1.80 to 1.84 Å and 2 O at 2.19 to 2.31 Å. One C lies on a 4-fold site of O, with 1 O at 1.39 Å and 3 Al at 1.87 to 2.03 Å. One Cl lies 0.38 Å from a 4-fold site of O, with 3 Al at 2.18 to 2.30 Å and 6 O at 2.61 to 2.79 Å. A 6-fold site of Al is empty, 2.04 Å from the O, 2.09 Å from the C and 1.50 Å from the Cl. Of the host's other atoms, these have drawn apart: Al–O from 1.97 to 2.57 Å and Al–O from 1.97 to 2.59 Å. Its largest moments, in μB, are 0.63 on C and 0.16 on O."}}, {"method": "HSE06", "charge": -4, "stable_for_fermi_levels_eV": [6.72, 8.11], "net_spin_μB": 0, "structure": "One C lies 0.73 Å from a 4-fold site of O, with 1 Cl at 1.64 Å and 3 Al at 1.82 to 1.89 Å. One Cl lies 0.81 Å from a 6-fold site of Al, with 1 C at 1.64 Å, 1 Al at 2.11 Å and 4 O at 2.30 to 2.58 Å. Those two atoms are 1.64 Å apart. Of the host's other atoms, these have drawn apart: O–Al from 1.97 to 2.67 Å, Al–O from 1.97 to 2.92 Å and Al–O from 1.97 to 2.89 Å.", "energy_eV": {"HSE06": -189.606}, "of_which_Kumagai_Oba_correction_eV": 2.37, "nearest_atoms": ["C -0.26 0.25 0.74", "Cl 0.26 -0.25 -0.74", "Al -2.07 0.33 0.94", "Al 0.46 1.80 1.45", "Al 0.40 -0.85 2.12", "Al 0.68 1.70 -1.45", "O 1.35 0.50 -2.62", "O -1.17 1.70 2.42", "O -1.12 -1.17 -2.52", "O 1.65 0.45 2.32", "O -1.34 -1.13 2.52", "O 2.46 -1.13 0.16", "O -0.54 -2.54 0.13"], "next_state_found": {"method": "HSE06", "higher_by_eV": {"HSE06": 0.42}, "net_spin_μB": 0, "structure": "One O lies between the sites, with 1 C at 1.51 Å, 3 Al at 1.81 to 2.00 Å and 2 O at 2.14 to 2.27 Å. One Cl lies 0.32 Å from a 4-fold site of O, with 3 Al at 2.14 to 2.34 Å, 4 O at 2.66 to 2.76 Å and 1 C at 2.71 Å. One C lies 0.34 Å from a 4-fold site of O, with 1 O at 1.51 Å and 3 Al at 1.85 to 1.90 Å. A 6-fold site of Al is empty, 1.93 Å from the O, 1.56 Å from the Cl and 2.28 Å from the C. Of the host's other atoms, these have drawn together: Al–Al from 3.50 to 2.83 Å. Of the host's other atoms, these have drawn apart: Al–O from 1.97 to 2.63 Å."}}], "search": {"charges_tried": [-6, -5, -4, -3, -2, -1, 0, 1, 2, 3, 4, 5, 6], "r2SCAN_relaxations_in_the_small_cell": 698, "r2SCAN_relaxations_in_the_main_cell": 85, "HSE06_relaxations": 40}, "host_crystal": {"lattice": "relaxed in r²SCAN", "primitive_cell_Å": ["-4.7587 0.0000 0.0000", "2.3794 -4.1212 0.0000", "-2.3794 1.3737 4.3315"], "atoms_Å": ["Al -4.7587 0.0000 1.9243", "Al 0.0000 -2.7474 2.4072", "Al -2.3794 -1.3737 0.2415", "Al -2.3794 -1.3737 4.0901", "O -3.3008 0.0000 3.2487", "O -1.4579 -2.7474 1.0829", "O -3.1083 -2.8586 3.2487", "O -1.6504 0.1112 1.0829", "O -0.7289 -1.2626 3.2487", "O -4.0298 -1.4849 1.0829"], "static_permittivity_in_r2SCAN_xx_yy_zz": [9.3, 9.3, 11.3], "supercells": {"small": {"atoms": 80, "nearest_image_Å": 9.5}, "main": {"atoms": 190, "nearest_image_Å": 12.7, "matrix": [[-2, -3, -1], [0, 2, -1], [3, 0, -1]], "k_point": [0.23, -0.23, -0.25]}, "large": {"atoms": 380, "nearest_image_Å": 16.1}}}, "notes_on_the_results": {"notes_with_values_in_HSE06_unless_they_name_another_method": ["C_Al–Cl_O(+3) wasn't searched in full, and its shape wasn't carried to further charges.", "C_Al–Cl_O(-2) is metastable: in r²SCAN the same atoms are 0.46 eV lower as another defect, which isn't counted and wasn't itself searched. There: One C lies on a 4-fold site of O, with 1 Cl at 1.57 Å and 3 Al at 1.93 to 2.03 Å. One Cl lies 0.77 Å from a 6-fold site of Al, with 1 C at 1.57 Å and 4 O at 2.11 to 2.73 Å. Those two atoms are 1.57 Å apart.", "C_Al–Cl_O(-2) has rearranged so that the C lies 0.33 Å from a site of O, so its binding and levels aren't those of a plain pair on nearest sites.", "C_Al–Cl_O(-3) has rearranged so that the C lies 0.30 Å from a site of O, so its binding and levels aren't those of a plain pair on nearest sites.", "C_Al–Cl_O(-4) is metastable: in r²SCAN the same atoms are 0.21 eV lower as another defect, which isn't counted and wasn't itself searched. There: One Al lies between the sites, with 5 O at 1.92 to 2.00 Å and 1 C at 1.93 Å. One O lies between the sites, with 1 C at 1.47 Å, 2 Al at 1.81 to 1.82 Å and 2 O at 2.29 to 2.30 Å. One C lies on a 4-fold site of O, with 1 O at 1.47 Å and 4 Al at 1.92 to 1.98 Å. One Cl lies on a 4-fold site of O, with 3 Al at 2.12 to 2.23 Å, 1 C at 2.56 Å and 2 O at 2.63 to 2.72 Å. A 6-fold site of Al is empty, 1.92 Å from the Al, 4.37 Å from the O and 3.38 Å from the C. A 6-fold site of Al is empty, 1.93 Å from the Al, 2.05 Å from the O and 1.89 Å from the C. The two empty sites are 3.85 Å apart.", "C_Al–Cl_O(-4) has rearranged so that the C lies 0.73 Å from a site of O, so its binding and levels aren't those of a plain pair on nearest sites.", "C_Al–Cl_O(-4) fits a point charge poorly, so its correction may be off by 0.2 eV, by a rough estimate.", "In r²SCAN, at some Fermi levels, the atoms of C_Al–Cl_O are lower as another defect of charge -2, which isn't counted. There: One C lies on a 4-fold site of O, with 1 Cl at 1.57 Å and 3 Al at 1.93 to 2.03 Å. One Cl lies 0.77 Å from a 6-fold site of Al, with 1 C at 1.57 Å and 4 O at 2.11 to 2.73 Å. Those two atoms are 1.57 Å apart.", "C_Al–Cl_O(+6) has a state in which atoms of the host have joined or left their sites, which isn't counted, whether the host or a guest holds the further holes. It would lie under the less positive charges for a Fermi level below 0.20 eV.", "C_Al(-3) has another spin within 0.1 eV, so its spin is undecided.", "C_Al(-3) has more of the host's atoms off their sites than at +1, so its further carriers may be held by the rearranged host as much as by the defect.", "C_Al(-5) has a state in which atoms of the host have left their sites, which isn't counted, whether the host or a guest holds the further electrons. It would lie under the more positive charges for a Fermi level above 6.60 eV.", "C_Al(-4) has a state in which atoms of the host have left their sites, which isn't counted, whether the host or a guest holds the further electrons. It would lie under the more positive charges for a Fermi level above 6.11 eV.", "Cl_O(-1) has more of the host's atoms off their sites than at +1, so its further carriers may be held by the rearranged host as much as by the defect."]}, "run_times": ["search of many r²SCAN relaxations, four at a time, in the small cell, 17 runs (80 atoms): 436 to 1,088 s each on 16 vCPUs (AMD EPYC).", "r²SCAN relaxation, in the main cell, 92 runs: 32 to 216 s each on 8 vCPUs (AMD EPYC, Intel Xeon).", "HSE06 band edges, in the primitive cell (10 atoms): 9 s on 32 vCPUs (AMD EPYC).", "r²SCAN band edges, in the primitive cell, 2 runs (10 atoms): 8 to 29 s each on 32 vCPUs (AMD EPYC).", "HSE06 relaxation, in the main cell, 41 runs: 5 to 18 s each on one H100.", "r²SCAN relaxation, in the large cell: 32 s on 32 vCPUs (AMD EPYC).", "r²SCAN relaxation, in the large cell, 8 runs: 6 to 10 s each on one H100.", "PBE0 relaxation, in the main cell, 9 runs: 5 to 10 s each on one H100.", "PBE0 band edges, in the primitive cell (10 atoms): 10 s on 32 vCPUs (AMD EPYC)."]}